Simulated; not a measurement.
{"formula": "Sr2FeWO6", "space_group": "P-1", "property": "relaxed structure and formation energy", "method": {"name": "r²SCAN+U (U = 2.5 eV on Fe and 3 eV on W)", "program": "dft", "known_error": "On oxides and halides with a U in our tests, it missed measured formation enthalpies by 0.03 eV per atom and volumes by 1% on average. Its competing phases and elements may have used any of our builds. Put on one zero, their energies agreed within 0.13 meV per atom in nine of ten, but about one magnetic run in fifty ended in another state."}, "notes": ["The values with spin–orbit coupling rest on a further run, with no atom moved and the spins started along c. All the others leave it out.", "The hull is built from a list of measured and predicted phases of these elements, in the same method. Most of those were relaxed by a learned potential and then loosely by DFT, which in a few left the potential's cell as it was.", "The energies of the metals with a U, and of O₂, F₂ and Cl₂, each have a shift that is fitted to measured formation enthalpies.", "A label such as Sr1 counts that element's sites, in the structure's order.", "The formation energy is relative to fcc Sr (ferromagnetic in r²SCAN, unlike the real metal; the moments lower that metal by about 8 meV per Sr atom), Fe's fitted energy, W's fitted energy and O₂'s fitted energy.", "The formation energy isn't corrected for spin–orbit coupling.", "In our tests on oxides, the gap in r²SCAN with a U missed measured ones by 0.5 eV on average, and was about as often too wide as too narrow.", "r²SCAN+U can choose the wrong magnetic order, or give one to a crystal that really has none.", "With a U, an order of the d orbitals can distort a crystal far more than it really does."], "caution": "Some of these results are doubtful; see the notes after them.", "values": {"formation_energy_eV_per_atom": -2.675, "energy_above_hull_meV_per_atom": 0, "band_gap_eV": 1.66, "density_g_per_cm3": 6.71, "volume_Å3_per_atom": 12.65, "magnetic_order": "antiferromagnetic", "kind_of_order_is_decided_in_this_method": true, "net_moment_μB_per_formula_unit": 0.0, "band_gap_with_spin_orbit_eV": 1.63, "dimensions_of_bonding": 3, "is_polar": false, "nearest_neighbours_Å": {"W–O": 1.91, "Fe–O": 2.07, "Sr–O": 2.53}, "neighbours": {"Sr1 and Sr2": "12 O at 2.53 to 3.17 Å [distorted SrO₁₂ cuboctahedron]", "Fe1 and Fe2": "6 O at 2.07 to 2.14 Å [FeO₆ octahedron]", "W1 and W2": "6 O at 1.91 to 1.93 Å [WO₆ octahedron]", "O1 and O6": "1 W at 1.92 Å, 1 Fe at 2.14 Å (W–O–Fe 170°) and 4 Sr at 2.62 to 3.01 Å", "O2 and O5": "1 W at 1.91 to 1.93 Å, 1 Fe at 2.08 to 2.11 Å (W–O–Fe 160°) and 3 Sr at 2.53 to 2.95 Å", "O3 and O4": "1 W at 1.91 to 1.93 Å, 1 Fe at 2.07 to 2.10 Å (W–O–Fe 160 to 161°) and 4 Sr (2 at 2.57 to 2.66 and 2 at 3.02 to 3.13 Å)"}, "shortest_distances_of_other_pairs_Å": {"Sr–Fe": 3.41, "Sr–W": 3.43, "Sr–Sr": 3.92, "Fe–W": 3.95}, "lowest_mixture_of_other_formulas": [{"formula": "Sr5Fe3W2O15", "space_group": "C2/m", "share_of_atoms": 0.625, "formation_energy_eV_per_atom": -2.631, "structure_is_by_analogy": true}, {"formula": "Sr7W4O19", "space_group": "C2/m", "share_of_atoms": 0.25, "formation_energy_eV_per_atom": -2.918, "structure_is_from": "the Materials Project"}, {"formula": "SrWO4", "space_group": "I4_1/a", "share_of_atoms": 0.1, "formation_energy_eV_per_atom": -2.828, "structure_is_from": "the Materials Project"}, {"formula": "Fe", "share_of_atoms": 0.025}], "energy_above_that_mixture_meV_per_atom": -19}, "measured": ["Measured on Sr2FeWO6 (P21/c): volume 12.57 Å³/atom (diffraction)."], "structure": {"cell": {"a": 5.563, "b": 5.621, "c": 8.093, "alpha": 90.31, "beta": 90.75, "gamma": 90.05}, "sites": [["Sr", "2i", 0.0021, 0.5013, 0.2501], ["Sr", "2i", 0.4978, 0.9963, 0.2497], ["Fe", "1a", 0, 0, 0], ["Fe", "1h", 0.5, 0.5, 0.5], ["W", "1b", 0, 0, 0.5], ["W", "1e", 0.5, 0.5, 0], ["O", "2i", 0.0045, 0.9685, 0.2635], ["O", "2i", 0.2014, 0.7209, 0.5184], ["O", "2i", 0.217, 0.3002, 0.0078], ["O", "2i", 0.2798, 0.1956, 0.491], ["O", "2i", 0.3029, 0.7759, 0.9806], ["O", "2i", 0.493, 0.5313, 0.2364]], "relaxed_in": "r²SCAN+U (U = 2.5 eV on Fe and 3 eV on W)", "before_relaxation": {"source": "a calculated one from the Materials Project", "space_group": "C2/m", "cell": {"a": 8.003, "b": 8.14, "c": 8.029, "beta": 90.01}, "sites": [["Sr", "8j", 0.2496, 0.2492, 0.2585], ["Fe", "2a", 0, 0, 0], ["Fe", "2d", 0, 0.5, 0.5], ["W", "2b", 0, 0.5, 0], ["W", "2c", 0, 0, 0.5], ["O", "4g", 0, 0.2582, 0], ["O", "4h", 0, 0.249, 0.5], ["O", "4i", 0.0406, 0, 0.2457], ["O", "4i", 0.2375, 0, 0.5393], ["O", "4i", 0.2567, 0, 0.9558], ["O", "4i", 0.4559, 0, 0.2351]]}}, "notes_on_the_results": {"notes": ["DFT reaches this structure both by itself and after a learned potential has taken the relaxation's first steps. No distortion of lower symmetry was looked for, except any that an order of spins or orbitals brings, so the crystal may be unstable against one.", "The crystal's relaxation began in space group C2/m with 20 atoms in the primitive cell, and didn't keep that symmetry.", "Through its 12 O, each Sr shares faces with 6 Sr, 4 Fe and 4 W, and corners with 12 Sr. Through its 6 O, each Fe shares faces with 8 Sr, and corners with 6 W. Through its 6 O, each W shares faces with 8 Sr, and corners with 6 Fe.", "Another structure of this formula, a measured one (COD 1531102) in space group P2_1/c, is level with the crystal, and has nearly the same volume.", "The lowest calculated mixture of competing phases rests on the fitted energy of Fe, with which that metal's compounds are usually off by 0.1 eV for each of its atoms, and seldom by over 0.3. Alloys and other metal-rich compounds of Fe are left out in r²SCAN+U, and one of them might lower the mixture.", "Occupations of the d shells' natural orbitals, out of 1 for each spin, with U = 2.5 eV on Fe and 3 eV on W: Fe2, majority 1.00 × 2, 0.99 × 3 and minority 0.94, 0.13, 0.09, 0.04 × 2; Fe1, majority 1.00 × 2, 0.99 × 3 and minority 0.95, 0.13, 0.09, 0.04 × 2; W1, 0.40, 0.39, 0.36, 0.35, 0.34 in both spins; W2, 0.40, 0.39, 0.36, 0.35, 0.34 in both spins.", "The electrons with a U may settle in several states, and this is the lowest that a search found in this cell. The orbitals with a U have less symmetry than the starting structure, and the atoms were free to follow.", "Whether the band gap is direct is left open, since the calculated cell, of 40 atoms, is nearly 2 copies of a smaller one, whose bands it folds together."]}, "run_times": {"relaxation_and_ground_state": ["The learned potential PET-OMat, first guess at the structure, which DFT may not use (20 atoms): 8 s on 4 vCPUs (Intel Xeon).", "r²SCAN+U single point, 8 runs (20 atoms, 32 k-points): from 12 s (light settings) to 88 s (spin-polarised) on 4 vCPUs (Intel Xeon), summing to 4.9 min.", "r²SCAN+U single point, 22 runs (spin-polarised): from 14 s (40 atoms, 12 k-points, light settings) to 73 s (40 atoms, 54 k-points, light settings) on 16 vCPUs, summing to 11 min.", "r²SCAN+U search for the lowest filling of the orbitals, 3 runs (20 atoms, spin-polarised, light settings): from 69 s (12 k-points) to 8.3 min (16 k-points) on 4 vCPUs (Intel Xeon), summing to 15 min.", "r²SCAN+U search for the lowest filling of the orbitals (40 atoms, 8 k-points, spin-polarised, light settings): 94 s on 16 vCPUs (Intel Xeon).", "r²SCAN+U relaxation, 10 runs (spin-polarised): from 21 s (20 atoms, 32 k-points, 7 steps) to 6.9 min (40 atoms, 16 k-points, 18 steps) on 16 vCPUs, summing to 20 min.", "r²SCAN+U single point with band energies, 3 runs (40 atoms, spin-polarised): from 30 s (12 k-points, bands at 14 k-points) to 87 s (96 k-points, bands at 107 k-points) on 16 vCPUs, summing to 3.1 min.", "r²SCAN+U+SOC single point with band energies (40 atoms, 12 k-points, bands at 14 k-points): 48 s on 16 vCPUs (AMD EPYC).", "Together these used 11 vCPU-hours."]}}